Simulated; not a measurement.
{"formula": "InGeTe3", "space_group": "R-3", "property": "point defect", "of": {"defect": "I on Te's site"}, "method": {"name": "HSE06 supercell at one k-point, with the atoms held where r²SCAN+rVV10 left them after a search in PBEsol, and corrected for its size", "program": "VASP 6.6.1, with our DFT code for the band gap and the permittivities, and pydefect 0.10.1 for the correction", "known_error": "Twenty donors' levels were 0.13 eV from measured ones on average, but the eight deeper than 0.1 eV were 0.3 off and the worst 1.2."}, "notes": ["Charges from +1 to −1 were calculated, in a supercell of 50 atoms whose images lie 10.9 Å apart. There, at one mean-value k-point, away from Γ, VASP relaxed twelve defect structures with PBEsol, and then, with r²SCAN+rVV10, the best at each charge that the defect held. A relaxation stops, often at its first step in the second functional, once it is predicted to gain under 4 meV more in the first or 8 meV in the second, and that gain is counted. One that runs out of steps may have up to 50 meV left. The size correction (after Kumagai and Oba) uses a static permittivity of 10 to 22 by axis.", "Only the nearest neighbours are listed, so longer bonds may be left out.", "A shallow level's depth isn't the hybrid's own, since the model takes its mass and permittivity from the study in r²SCAN.", "The remaining notes are on the crystal's structure and ground state.", "Without spin–orbit coupling, a narrow gap in r²SCAN+rVV10 of a compound of Sb, Te, Hg or Tl can be too wide as well as too narrow.", "With spin–orbit coupling a gap in r²SCAN+rVV10 is usually too narrow, so it needn't be nearer the real one than the gap without."], "caution": "Some of these results are doubtful; see the notes after them.", "values": {"host_band_gap_eV": 1.15, "stable_charges": [1, 0], "transition_levels": [{"charges": "+1/0", "above_valence_band_eV": 1.15, "below_conduction_band_eV": 0.0, "kind": "shallow donor"}]}, "structure": {"cell": {"a": 7.144, "c": 21.591}, "sites": [["In", "6c", 0, 0, 0.1664], ["Ge", "6c", 0, 0, 0.4442], ["Te", "18f", 0.0012, 0.348, 0.4119]], "relaxed_in": "r²SCAN+rVV10", "starting_structure": "a calculated one from the Open Quantum Materials Database"}, "ground_state": {"method": "r²SCAN+rVV10", "program": "our DFT code", "energy_above_hull_meV_per_atom": 0, "magnetic_order": "none"}, "notes_on_the_results": {"notes": ["VASP then ran HSE06 on four of the defect's structures and on the perfect cell, with the atoms held. Those are the states that were stable in r²SCAN or might become so, and the hybrid hasn't tested any other charge. The valence-band top is the perfect cell's highest level, moved by r²SCAN's step from its k-point to the true top, and the gap of 1.1 eV is HSE06's by our DFT code. These values leave out spin–orbit coupling, which narrows the ground state's gap by 0.16 eV.", "As the Fermi level rises through the gap, the defect's charge goes from +1 to 0. (+1/0) is shallow: no deeper state of its electron was found, and a hydrogen-like model with a calculated band mass of 0.12 free-electron masses binds it by under 0.01 eV. No negative state was found to be stable in the gap (though the crossing (+1/−1) lies only 0.06 eV inside the conduction band).", "Counting from the valence-band top, the study from r²SCAN+rVV10's energies, in the same gap, has (+1/0) shallow, under 0.01 eV from the conduction-band bottom by a hydrogen-like model.", "At a charge of +1, it has 1 Ge at 2.64 Å, where Te had 1 Ge at 2.58 Å and 2 In at 3.01 Å (of which 2 In are now 3.36 to 3.43 Å away).", "These further numbers aren't settled. Another state at a charge of 0 isn't counted, since a carrier has a wide orbital, which in so small a cell gains too much by exchange with itself. If it is counted, then by HSE06's own states, at +1, 0 and −1, (+1/0) lies 0.22 eV inside the conduction band. The energy of so spread an electron depends on the cell. At its one k-point, the perfect crystal's lowest empty level lies 0.45 eV above the conduction-band bottom, and the electron gains up to 0.08 eV by exchange with itself."]}, "run_times": {"this_property": ["Our DFT code, r²SCAN single point, 2 runs (10 atoms): 7 s (50 k-points) and 13 s (128 k-points) on 4 vCPUs (AMD EPYC).", "Our DFT code, r²SCAN single point with band energies, 2 runs (10 atoms, 81 k-points): 7 s (bands at 60 k-points) and 8 s (bands at 88 k-points) on 16 vCPUs (AMD EPYC).", "Our DFT code, r²SCAN single point with band energies, 5 runs (10 atoms): from 10 s (81 k-points, bands at 7 k-points) to 23 s (81 k-points, bands at 19 k-points) on 4 vCPUs, summing to 69 s.", "Our DFT code, HSE06 single point with band energies (10 atoms, 4×4×4 k-mesh, bands at 3 k-points): 1.7 min on 16 vCPUs (AMD EPYC).", "Our DFT code, r²SCAN DFPT Γ-point phonons, permittivity and Born charges with their ground state (10 atoms, 81 k-points, 9×9×9 k-mesh for the density and further k-points of its own for the field's response): 2.8 min on 16 vCPUs (AMD EPYC).", "pydefect, finite-size charge corrections, 13 runs: 2 to 3 s each on 4 vCPUs (AMD EPYC), summing to 27 s.", "Its runs, timed or not, include those on the perfect crystal, and the semilocal search for the defect's structures."]}}